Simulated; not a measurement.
{"formula": "In2Te3", "space_group": "Imm2", "property": "Seebeck coefficient against doping and temperature", "of": {"carriers": "electrons"}, "method": {"name": "Boltzmann equation at a constant relaxation time, on HSE06's bands with spin–orbit coupling, as our own script fitted them to its levels and r²SCAN's", "program": "The DFT code and BoltzTraP2 26.3.1", "known_error": "In our tests on 16 doped crystals with gaps under 1 eV in r²SCAN, it missed 66 measured coefficients by 20 μV/K in the median, and nine in ten by under 70."}, "notes": ["BoltzTraP2 interpolated the bands from 337 k-points that symmetry leaves distinct, and misses further points near the edges by about 1 meV.", "Each mass is that of one parabolic band with as many electrons and the same conductivity or Seebeck coefficient. Those are of the electrons alone, and count the undoped crystal's own among them.", "The values without an axis are for grains of all orientations side by side.", "While one sign of carrier conducts, the coefficient depends on how the relaxation time changes with energy, and not on its length. The second set of values has scattering in proportion to the density of states, which in doped crystals missed measurements by more, nearly always falling short, and sometimes had the wrong sign.", "Doping only moves the Fermi level in the static crystal's bands, which is crude at 10²¹ per cm³. Phonon drag and polarons are left out, and whether the crystal can be so doped or so heated isn't calculated.", "The remaining notes are on the crystal's structure and ground state.", "Without spin–orbit coupling, a narrow gap in r²SCAN+rVV10 of a compound of Sb, Te, Hg or Tl can be too wide as well as too narrow."], "caution": "Some of these results are doubtful; see the notes after them.", "values": {"net_doping_per_cm3": [1e+18, 1e+19, 1e+20, 1e+21], "seebeck_coefficient_microvolt_per_K": {"300 K": [-225, -82, -88, null], "600 K": [-356, -202, -155, null], "900 K": [-492, -328, -213, -103]}, "seebeck_coefficient_with_scattering_by_density_of_states_microvolt_per_K": {"300 K": [-173, -37, 32, null], "600 K": [-260, -86, 30, null], "900 K": [-339, -154, -11, -5]}, "seebeck_coefficient_by_axis_microvolt_per_K": {"a": {"300 K": [-224, -83, -96, null], "600 K": [-363, -212, -159, null], "900 K": [-492, -336, -214, -99]}, "b": {"300 K": [-224, -79, -75, null], "600 K": [-345, -186, -149, null], "900 K": [-488, -315, -215, -115]}, "c": {"300 K": [-226, -83, -87, null], "600 K": [-359, -205, -153, null], "900 K": [-496, -327, -210, -97]}}, "conductivity_over_relaxation_time_1e18_per_ohm_m_s": {"300 K": [0.22, 1.9, 12, null], "600 K": [0.18, 1.6, 11, null], "900 K": [0.14, 1.2, 9.8, 68]}, "conductivity_over_relaxation_time_by_axis_1e18_per_ohm_m_s": {"a": {"300 K": [0.25, 2.1, 15, null], "600 K": [0.21, 1.9, 14, null], "900 K": [0.16, 1.5, 12, 83]}, "b": {"300 K": [0.19, 1.7, 7.6, null], "600 K": [0.15, 1.3, 7.5, null], "900 K": [0.11, 0.96, 7.0, 53]}, "c": {"300 K": [0.22, 1.9, 12, null], "600 K": [0.19, 1.7, 12, null], "900 K": [0.14, 1.3, 10, 68]}}, "undoped_seebeck_coefficient_microvolt_per_K": {"600 K": -433, "900 K": -315}, "undoped_seebeck_coefficient_with_scattering_by_density_of_states_microvolt_per_K": {"600 K": -714, "900 K": -474}, "undoped_seebeck_coefficient_by_axis_microvolt_per_K": {"a": {"600 K": -170, "900 K": -116}, "b": {"600 K": -806, "900 K": -636}, "c": {"600 K": -556, "900 K": -419}}, "undoped_conductivity_over_relaxation_time_1e18_per_ohm_m_s": {"600 K": 0.00085, "900 K": 0.027}, "undoped_conductivity_over_relaxation_time_by_axis_1e18_per_ohm_m_s": {"a": {"600 K": 0.0012, "900 K": 0.039}, "b": {"600 K": 0.00057, "900 K": 0.016}, "c": {"600 K": 0.0008, "900 K": 0.025}}, "undoped_carriers_of_each_sign_per_cm3": {"600 K": 3600000000000000.0, "900 K": 1.5e+17}, "fermi_level_above_the_conduction_band_bottom_eV": {"300 K": [0.01, 0.12, 0.3, null], "600 K": [-0.07, 0.08, 0.27, null], "900 K": [-0.19, 0.0, 0.21, 0.49]}, "conductivity_mass_in_electron_masses": {"300 K": [0.13, 0.15, 0.24, null], "600 K": [0.15, 0.17, 0.26, null], "900 K": [0.21, 0.23, 0.29, 0.41]}, "seebeck_mass_in_electron_masses": {"300 K": [0.12, 0.13, 0.67, null], "600 K": [0.17, 0.23, 0.69, null], "900 K": [0.36, 0.42, 0.77, 1.2]}, "highest_power_factor_over_relaxation_time_1e10_W_per_m_K2_s": {"300 K": 14, "600 K": 43, "900 K": 75}, "doping_at_that_power_factor_per_cm3": {"300 K": 7e+20, "600 K": 6e+20, "900 K": 7e+20}, "seebeck_coefficient_at_that_power_factor_microvolt_per_K": {"300 K": -49, "600 K": -92, "900 K": -124}, "with_a_coefficient_of_at_least_100_microvolt_per_K": {"highest_power_factor_over_relaxation_time_1e10_W_per_m_K2_s": {"300 K": 1.3, "600 K": 43}, "doping_at_that_power_factor_per_cm3": {"300 K": 4e+18, "600 K": 5e+20}, "seebeck_coefficient_at_that_power_factor_microvolt_per_K": {"300 K": -127, "600 K": -101}}, "gap_of_these_bands_eV": 0.86}, "structure": {"cell": {"a": 4.377, "b": 13.178, "c": 6.247}, "sites": [["In", "4d", 0, 0.16, 0], ["Te", "2a", 0, 0, 0.2784], ["Te", "4d", 0, 0.3502, 0.2085]], "relaxed_in": "r²SCAN+rVV10", "starting_structure": "a calculated one from the Materials Project"}, "ground_state": {"method": "r²SCAN+rVV10", "program": "dft", "energy_above_hull_meV_per_atom": 9, "magnetic_order": "none"}, "notes_on_the_results": {"notes": ["The bands are r²SCAN's, corrected by a fit to HSE06's own levels at 51 k-points. Near the edges the fit misses a point that is left out of it by about 3 meV, on average.", "The bands have a gap of 0.86 eV, against a gap of 0.55 eV in r²SCAN with spin–orbit coupling. HSE06 was made self-consistent on a thin k-mesh, which can widen a narrow gap by about 0.05 eV.", "Within 0.3 eV of their bottom, the conduction bands have minima at Γ (one valley), at a point near k = (0, 0.83, 0.4) (4 valleys, in one spin–orbit branch, 0.25 eV higher) and at a point near k = (0, 1, 0.38) (2 valleys, in one spin–orbit branch, 0.27 eV higher). Here k is in the reciprocal axes of the conventional cell. Valleys with a barrier of under 15 meV between them count as one. Where the coupling parts the spins, a valley that is named for a point may lie beside it.", "The undoped crystal's own electrons and holes change the coefficient by 10 μV/K or more up to 10¹⁸ per cm³ at 900 K, and the second set's often at heavier doping and lower temperature too. Those values hang on the gap, and on giving electrons and holes the same relaxation time.", "The undoped values hang on the gap, and the coefficient above all on the assumption that electrons and holes have the same relaxation time. At 600 K they hold only for a perfect crystal, since a real one's defects can outnumber so few carriers. At 300 K the gap is too wide for the sums to give them.", "A null Seebeck coefficient at one doping is where the Fermi level would lie over 0.5 eV beyond the gap, which wasn't calculated.", "The highest power factor is sought among the dopings of 10¹⁷ to 10²¹ per cm³ that give the coefficient the carriers' own sign, and leave the Fermi level within 0.5 eV of the gap. At 300 and 600 K its coefficient is under 100 μV/K in size, so the carriers' own conduction of heat would leave a poor thermoelectric.", "The remaining notes are on the crystal's structure and ground state.", "The crystal lies 9 meV per atom above another structure of this formula, one from our own calculations in space group Cc."]}, "run_times": {"this_property": ["r²SCAN single point, 2 runs (5 atoms): 4 s (48 k-points) and 10 s (192 k-points) on 4 vCPUs (AMD EPYC).", "r²SCAN single point with band energies, 2 runs (5 atoms, 135 k-points): 8 s (bands at 15 k-points) and 11 s (bands at 110 k-points) on 4 vCPUs (AMD EPYC).", "r²SCAN+SOC single point with band energies, 4 runs (5 atoms, 120 k-points): from 14 s (bands at 42 k-points) to 26 s (bands at 160 k-points) on 16 vCPUs, summing to 80 s.", "r²SCAN+SOC single point with band energies, 3 runs (5 atoms, 120 k-points): from 19 s (bands at 6 k-points) to 26 s (bands at 11 k-points) on 4 vCPUs (AMD EPYC), summing to 67 s.", "Gaussian-process model of a hybrid's correction to the bands, 3 runs: 1 to 2 s each on 4 vCPUs (Intel Xeon), summing to 5 s.", "HSE06+SOC single point with band energies, 2 runs (5 atoms, 32 k-points, light settings): 62 s (bands at 18 k-points) and 1.8 min (bands at 22 k-points) on 16 vCPUs (AMD EPYC).", "BoltzTraP2, band interpolation and Boltzmann transport (5 atoms, 10 bands, 337 irreducible k-points): 11 s on 4 vCPUs (Intel Xeon).", "BoltzTraP2, band interpolation and search for valleys (5 atoms, 10 bands, 337 irreducible k-points): 10 s on 4 vCPUs (Intel Xeon).", "Together these used 75 vCPU-minutes."]}}